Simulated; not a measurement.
{"formula": "HgZn2Te3", "space_group": "Cc", "property": "band gap under pressure", "method": {"name": "r²SCAN+rVV10, from cells of slightly less and more volume with the shape and atoms relaxed, at 0 K", "program": "dft", "known_error": "In our tests of r²SCAN on nine mostly stiff crystals without moments, the gap's dE/d ln V was on average 1.0 eV from the measured one and its dE/dP 7 meV per GPa, though a soft crystal's error per GPa can be many times that."}, "notes": ["The slopes leave out spin–orbit coupling, which can change them.", "The remaining notes are on the crystal's structure and ground state.", "Without spin–orbit coupling, a narrow gap in r²SCAN+rVV10 of a compound of Sb, Te, Hg or Tl can be too wide as well as too narrow.", "With spin–orbit coupling a gap in r²SCAN+rVV10 is usually too narrow, so it needn't be nearer the real one than the gap without."], "values": {"gap_slope_with_pressure_meV_per_GPa": 80.9, "gap_slope_with_log_volume_eV": -3.98, "least_direct_gap_slope_with_log_volume_eV": -3.98, "hydrostatic_bulk_modulus_GPa": 49.2}, "structure": {"cell": {"a": 7.609, "b": 13.22, "c": 7.603, "beta": 109.23}, "sites": [["Hg", "4a", 0, 0.0868, 0], ["Zn", "4a", 0.0021, 0.2538, 0.5027], ["Zn", "4a", 0.0018, 0.417, 0.0013], ["Te", "4a", 0.1088, 0.418, 0.3689], ["Te", "4a", 0.1344, 0.2604, 0.871], ["Te", "4a", 0.1372, 0.0925, 0.3911]], "relaxed_in": "r²SCAN+rVV10", "starting_structure": "a calculated one from the Alexandria database"}, "ground_state": {"method": "r²SCAN+rVV10", "program": "dft", "energy_above_hull_meV_per_atom": 4, "band_gap_eV": 0.97, "band_gap_with_spin_orbit_eV": 0.71, "magnetic_order": "none"}, "notes_on_the_results": {"notes": ["With 2% less and more volume (steps of 0.02 in ln V), and the shape and atoms relaxed, the pressure changes by +1.03 and −0.94 GPa, which is a bulk modulus of 49.2 GPa. Each 1% of volume changes a by 0.33%, b by 0.33% and c by 0.34%, and the angles too.", "The r²SCAN+rVV10 gap changes by +80 meV when squeezed and by −79 meV when stretched, so dE/d ln V is −3.98 eV and dE/dP is 80.9 meV per GPa.", "The gap stays direct, so the least direct gap has nearly the same slope."]}, "run_times": {"this_property": ["r²SCAN+rVV10 relaxation in a fixed cell, 7 runs (12 atoms, 5×5×5 k-mesh): from 29 s (3 steps) to 39 s (4 steps) on 16 vCPUs (AMD EPYC), summing to 4.0 min.", "r²SCAN+rVV10 single point with band energies, 3 runs (12 atoms, bands at 43 k-points): from 12 s (3×3×3 k-mesh) to 16 s (4×4×4 k-mesh) on 16 vCPUs (AMD EPYC), summing to 42 s.", "Together these used 76 vCPU-minutes."]}}